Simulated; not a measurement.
{"formula": "Zn2RhO4", "space_group": "P4_122", "property": "orbital make-up of the electronic states", "method": {"name": "r²SCAN, with Löwdin's projections of the states", "program": "our DFT code", "known_error": "In our tests on 61 crystals, our DFT code and VASP agreed within 0.05 eV on a centre and 1 point on a share nine times in ten, but another choice of orbitals often changes a share by 10 to 60% of itself, and typically moves a centre by 0.1 eV, or by 0.3 for an early metal's d and 0.7 for a metal's p."}, "notes": ["Our DFT code projects the states on free atoms' orbitals, made orthogonal by Löwdin's method, and our own script averages over energy, so counts and shares are approximate.", "A shell's centre is the mean energy of the middle 80% of its filled states, over all its element's atoms, and its marks are the means around their 10% and 90% points. Its count includes its share of the bonds, so a formally empty shell has one too.", "What a shell has below the lowest energy that is counted, as in the 2s bands of N, O and F, is left out, so its count can be short.", "In our tests against measurement (in arXiv:1505.05245 and arXiv:2007.11150), r²SCAN put the d states of Zn and Cd 1.6 to 3.2 eV too high.", "Energies are from the Fermi level, and states are counted down to −12 eV, or −17 for Zn 3d. A shell may have gaps between its marks, so its centre is a mean and needn't be a level. Weight in a distant band can pull a mark far out, and the centre too.", "Densities of states are of both spins, and are converged to about 5%, except beside narrow peaks and in dips. Those at the Fermi level are averaged over about 0.1 eV, so beside a steep edge they take in its tail.", "The rest of the states lies in shells that aren't named, such as most elements' outer s, or in no orbital, as between the atoms. Most metals' empty p shells aren't projected on, so their neighbours' counts and shares take in part of that weight.", "The remaining notes are on the crystal's structure and ground state.", "Without a U, r²SCAN can turn an insulating oxide or halide with moments into a metal.", "r²SCAN can give a metal moments that are too large, or that the real one lacks, and can choose the wrong order."], "caution": "The crystal's structure or ground state is in some doubt; see the notes after the results.", "values": {"filled_shells": {"Zn 3d": {"electrons_per_atom": 9.9, "centre_eV": -5.09, "lower_mark_eV": -6.4, "upper_mark_eV": -3.0}, "Rh 4d": {"electrons_per_atom": 7.0, "centre_eV": -3.11, "lower_mark_eV": -6.7, "upper_mark_eV": -0.4}, "O 2p": {"electrons_per_atom": 5.1, "centre_eV": -3.83, "lower_mark_eV": -6.6, "upper_mark_eV": -1.0}}, "states_at_the_fermi_level_per_eV_per_atom": 0.16, "mean_states_per_eV_per_atom_in_ranges_from_the_fermi_level": {"−1.5 to 0 eV": 0.67, "−0.3 to 0 eV": 0.42, "0 to 0.3 eV": 0.25, "0 to 1.5 eV": 0.095}, "shares_at_the_fermi_level_percent": {"Rh 4d": 50, "O 2p": 42, "Zn 3d": 5, "the rest": 3}, "states_at_the_fermi_level_per_eV_per_atom_of_its_element": {"Zn 3d": 0.027, "Rh 4d": 0.57, "O 2p": 0.12}}, "structure": {"cell": {"a": 5.989, "c": 8.5}, "sites": [["Zn", "4a", 0, 0.2396, 0], ["Zn", "4c", 0.2519, 0.2519, 0.375], ["Rh", "4b", 0.5, 0.2471, 0], ["O", "8d", 0.0164, 0.2633, 0.7575], ["O", "8d", 0.2615, 0.4808, 0.9875]], "relaxed_in": "r²SCAN", "starting_structure": "a calculated one from the Alexandria database"}, "ground_state": {"method": "r²SCAN", "program": "our DFT code", "energy_above_hull_meV_per_atom": 55, "magnetic_order": "ferromagnetic", "kind_of_order_is_decided_in_this_method": false}, "notes_on_the_results": {"notes": ["Within 1.5 eV of the Fermi level the density of states, per eV and atom and averaged over about 0.1 eV, is highest (1.07) at −0.40 eV. It stays above half of that from −0.78 to −0.18 eV. Within 1.5 eV of the Fermi level it is lowest (0.000) at +1.40 eV.", "The remaining notes are on the crystal's structure and ground state.", "The magnetic order is undecided, since the lowest states are too close to rank with confidence.", "The gap depends on the order: in r²SCAN and on the same k-points, another state, with opposed spins and no net moment, has a gap of 0.34 eV.", "The ground state leaves out spin–orbit coupling, which is strong on Rh, and can change or remove the moments, and with them the order and any gap."]}, "run_times": {"this_property": ["Our DFT code, r²SCAN single point with density of states (28 atoms, 144 k-points, 968-point k-mesh for the density of states, spin-polarised): 2.8 min on 16 vCPUs (AMD EPYC)."]}}